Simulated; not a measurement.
{"formula": "Li3Pd4Sb", "space_group": "I4/mmm", "property": "optical response and colour of a metal", "method": {"name": "r²SCAN", "program": "dft", "known_error": "In our tests on 21 metals, its reflectance near 633 nm missed the measured one by 4 percentage points in the median, but by 19 to 28 in copper, TiN and AuAl₂, and in an earlier test by 38 in VN."}, "notes": ["The spectrum is that of independent particles, without local fields or spin–orbit coupling. The free electrons' damping isn't calculated, but taken as 0.1 eV. The transitions between bands are smeared by 0.1 eV, and their lifetimes, which would smooth peaks and dips, are left out.", "A reflectance is a flat surface's at normal incidence, and the colour is that of its mirror reflection in daylight. They and ε are means over polarisations. The film is free-standing and has that mean ε, and the sunlight is AM1.5G. The sphere is far smaller than the wavelength, and a value for a range is a mean over photon energy.", "The lowest plasmon is taken as the first energy at which ε₁ rises through zero with an ε₂ under 2, or under 5 if that zero is sharp."], "structure": {"cell": {"a": 4.43, "c": 11.736}, "sites": [["Li", "2a", 0, 0, 0], ["Li", "4e", 0, 0, 0.2457], ["Pd", "8g", 0, 0.5, 0.129], ["Sb", "2b", 0, 0, 0.5]], "relaxed_in": "r²SCAN", "starting_structure": "a calculated one from the Alexandria database"}, "values": {"unscreened_plasma_energy_of_free_electrons_eV": 5.32, "least_unscreened_plasma_energy_over_polarisations_eV": 4.95, "polarisation_of_plasmon_and_onset": "none, as they are those of the mean ε", "lowest_plasmon_eV": null, "interband_onset_eV": null, "reflectance_percent": {"450 nm": 51, "550 nm": 55, "633 nm": 58, "650 nm": 58}, "permittivity_at_633_nm": {"ε1": -5.3, "ε2": 14}, "interband_ε2": {"0.5 eV": 40, "0.75 eV": 41, "1 eV": 27, "1.25 eV": 18, "1.5 eV": 17, "2 eV": 14, "3 eV": 9.1, "5 eV": 4.0}, "plasmonic_quality_−ε1/ε2_at_633_nm": 0.38, "colour_CIELAB": {"L*": 79, "a*": 1, "b*": 4, "C*": 4}, "sunlight_absorbed_by_an_opaque_piece_percent": 36, "daylight_through_a_10_nm_film_percent": 32, "width_of_hyperbolic_range_eV": 0.0, "absorption_of_a_small_sphere_in_water_um2_per_um3": {"400 to 700 nm": 23, "700 to 1350 nm": 6.0}, "mean_interband_ε2_from_800_to_2500_nm": 28}, "ground_state": {"method": "r²SCAN", "program": "dft", "energy_above_hull_meV_per_atom": 7, "magnetic_order": "none"}, "notes_on_the_results": {"notes": ["The free electrons' plasma energy is 5.32 eV (5.5 across c and 5.0 along c). The mean ε₁ first rises through zero at 6.94 eV, but with an ε₂ of 3.0 that is too damped to count as a plasmon. With such a loss a zero counts only if its width is under a fifth of its energy, and this one's width is more than that energy. The mean ε has no plasmon up to 24 eV.", "The mean ε₂ of the transitions between bands is already over 1 at 0.3 eV, the lowest energy that is looked at, so no onset is given.", "At 633 nm, depending on the polarisation, it reflects 60% across c and 54% along c, a contrast of 6 points.", "The absorption of a small sphere of it in water has no strong, clear peak between 0.5 and 5 eV, but rises to 89 μm² per μm³ by 5 eV. The sphere's plasmon needs ε₁ near −3.5 and a small ε₂.", "From 5.61 eV to 6.42 eV, ε₁ is negative for one polarisation and positive for another, and that is the widest of several such stretches. But to count as hyperbolic it has to be larger in size than ε₂ in both, and no such range is 0.05 eV wide. Within that stretch it comes nearest at 6.20 eV, where ε is −0.52 + 3.2i across c and 0.42 + 4.0i along c."]}, "run_times": {"this_property": ["r²SCAN single point with independent-particle optics (8 atoms, 512 k-points, 105 bands, k·p interpolation between the k-points): 3.8 min on 4 vCPUs (AMD EPYC 7R43)."]}}